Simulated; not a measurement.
{"formula": "Sr3In8Ga3", "space_group": "Immm", "property": "orbital make-up of the electronic states", "method": {"name": "r²SCAN, with Löwdin's projections of the states", "program": "our DFT code", "known_error": "In our tests on 61 crystals, our DFT code and VASP agreed within 0.05 eV on a centre and 1 point on a share nine times in ten, but another choice of orbitals often changes a share by 10 to 60% of itself, and typically moves a centre by 0.1 eV, or by 0.3 for an early metal's d and 0.7 for a metal's p."}, "notes": ["Our DFT code projects the states on free atoms' orbitals, made orthogonal by Löwdin's method, and our own script averages over energy, so counts and shares are approximate.", "A shell's centre is the mean energy of the middle 80% of its filled states, over all its element's atoms, and its marks are the means around their 10% and 90% points. Its count includes its share of the bonds, so a formally empty shell has one too.", "Energies are from the Fermi level, and states are counted down to −17 eV. A shell may have gaps between its marks, so its centre is a mean and needn't be a level. Weight in a distant band can pull a mark far out, and the centre too.", "Densities of states are of both spins, and are converged to about 5%, except beside narrow peaks and in dips. Those at the Fermi level are averaged over about 0.1 eV, so beside a steep edge they take in its tail.", "The rest of the states lies in shells that aren't named, such as most elements' outer s, or in no orbital, as between the atoms. Most metals' empty p shells aren't projected on, so their neighbours' counts and shares take in part of that weight.", "The empty d shell of Sr is projected on for the shares, and not for the counts.", "The d shell of Sr is wide enough to take in part of the neighbours' states, so its weight at the Fermi level can be too high.", "These states are calculated without spin–orbit coupling, which would split In 5p."], "structure": {"cell": {"a": 4.883, "b": 11.188, "c": 13.635}, "sites": [["Sr", "2a", 0, 0, 0], ["Sr", "4i", 0, 0, 0.3186], ["In", "8l", 0, 0.2797, 0.1365], ["In", "8l", 0, 0.3704, 0.3436], ["Ga", "2d", 0.5, 0, 0.5], ["Ga", "4h", 0, 0.195, 0.5]], "relaxed_in": "r²SCAN", "starting_structure": "a calculated one from the Alexandria database"}, "values": {"filled_shells": {"In 5s": {"electrons_per_atom": 1.2, "centre_eV": -5.57, "lower_mark_eV": -8.6, "upper_mark_eV": -1.8}, "In 5p": {"electrons_per_atom": 2.2, "centre_eV": -2.9, "lower_mark_eV": -7.2, "upper_mark_eV": -0.6}, "Ga 4s": {"electrons_per_atom": 1.4, "centre_eV": -5.39, "lower_mark_eV": -8.8, "upper_mark_eV": -1.1}, "Ga 4p": {"electrons_per_atom": 2.0, "centre_eV": -2.99, "lower_mark_eV": -7.3, "upper_mark_eV": -0.6}}, "states_at_the_fermi_level_per_eV_per_atom": 0.38, "mean_states_per_eV_per_atom_in_ranges_from_the_fermi_level": {"−1.5 to 0 eV": 0.44, "−0.3 to 0 eV": 0.4, "0 to 0.3 eV": 0.34, "0 to 1.5 eV": 0.4}, "shares_at_the_fermi_level_percent": {"In 5p": 43, "Sr 4d": 19, "Ga 4p": 17, "In 5s": 10, "Ga 4s": 8, "the rest": 4}, "states_at_the_fermi_level_per_eV_per_atom_of_its_element": {"Sr 4d": 0.33, "In 5s": 0.067, "In 5p": 0.29, "Ga 4s": 0.14, "Ga 4p": 0.3}}, "ground_state": {"method": "r²SCAN", "program": "our DFT code", "energy_above_hull_meV_per_atom": 67, "magnetic_order": "none"}, "notes_on_the_results": {"notes": ["Within 1.5 eV of the Fermi level the density of states, per eV and atom and averaged over about 0.1 eV, is highest (0.53) at the lower end of that range. Within 1.5 eV of the Fermi level it is lowest (0.30) at +0.50 eV."]}, "run_times": {"this_property": ["Our DFT code, r²SCAN single point with density of states, 2 runs (14 atoms, 8×8×8 k-mesh, 15×15×15 k-mesh for the density of states): 89 to 90 s each on 16 vCPUs (AMD EPYC).", "Of these, the runs added for the analysis of the shells (methods run: r²SCAN) used 24 vCPU-minutes.", "Of these, the runs added for the analysis of the Fermi level (methods run: r²SCAN) used 24 vCPU-minutes.", "A calculation may also rest on runs that weren't added for it."]}}